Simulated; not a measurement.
{"formula": "LiPb2InBr6", "space_group": "R3", "property": "Bader charges", "method": {"name": "r²SCAN+rVV10, with Bader's analysis of the density", "program": "our DFT code", "known_error": "In our tests on over 100 crystals, our DFT code's and VASP's mean charges of an element differed by 0.01 e in the median, and by about 0.3 e at most, in perchlorates, where our DFT code's match a calculation with all the electrons."}, "notes": ["A Bader charge is not an oxidation state: in a salt it's usually smaller, and in an alloy it also counts how the atoms share the space.", "Our own script averages the atoms' charges, and gives any maximum of the density on a bond between two like atoms of a non-metal or metalloid to those atoms.", "The values leave out spin–orbit coupling.", "The remaining notes are on the crystal's structure and ground state.", "Without spin–orbit coupling, the gap in r²SCAN+rVV10 of a halide of Tl or Pb is typically about 10% too narrow.", "With spin–orbit coupling a gap in r²SCAN+rVV10 is usually too narrow, so it needn't be nearer the real one than the gap without."], "structure": {"cell": {"a": 7.477, "c": 20.636}, "sites": [["Li", "3a", 0, 0, 0], ["Pb", "3a", 0, 0, 0.1912], ["Pb", "3a", 0, 0, 0.6763], ["In", "3a", 0, 0, 0.4855], ["Br", "9b", 0.0256, 0.3551, 0.5951], ["Br", "9b", 0.0553, 0.693, 0.7524]], "relaxed_in": "r²SCAN+rVV10", "starting_structure": "a calculated one from the Alexandria database"}, "values": {"mean_charges_e": {"Li": 0.92, "Pb": 1.21, "In": 0.73, "Br": -0.68}, "mean_basin_volumes_Å3": {"Li": 4.1, "Pb": 25.5, "In": 31.0, "Br": 40.3}}, "ground_state": {"method": "r²SCAN+rVV10", "program": "our DFT code", "energy_above_hull_meV_per_atom": 72, "magnetic_order": "none"}, "run_times": {"this_property": ["Our DFT code, r²SCAN+rVV10 single point with Bader charges (10 atoms, 5×5×5 k-mesh): 73 s on 4 vCPUs (Intel Xeon)."]}}